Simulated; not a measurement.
{"formula": "CaRh2Ga5", "space_group": "Immm", "property": "orbital make-up of the electronic states", "method": {"name": "r²SCAN, with Löwdin's projections of the states", "program": "our DFT code", "known_error": "In our tests on 61 crystals, our DFT code and VASP agreed within 0.05 eV on a centre and 1 point on a share nine times in ten, but another choice of orbitals often changes a share by 10 to 60% of itself, and typically moves a centre by 0.1 eV, or by 0.3 for an early metal's d and 0.7 for a metal's p."}, "notes": ["Our DFT code projects the states on free atoms' orbitals, made orthogonal by Löwdin's method, and our own script averages over energy, so counts and shares are approximate.", "A shell's centre is the mean energy of the middle 80% of its filled states, over all its element's atoms, and its marks are the means around their 10% and 90% points. Its count includes its share of the bonds, so a formally empty shell has one too.", "Energies are from the Fermi level, and states are counted down to −12 eV, or −17 for Ga 4s and Ga 4p. A shell may have gaps between its marks, so its centre is a mean and needn't be a level. Weight in a distant band can pull a mark far out, and the centre too.", "Densities of states are of both spins, and are converged to about 5%, except beside narrow peaks and in dips. Those at the Fermi level are averaged over about 0.1 eV, so beside a steep edge they take in its tail.", "The rest of the states lies in shells that aren't named, such as most elements' outer s, or in no orbital, as between the atoms. Most metals' empty p shells aren't projected on, so their neighbours' counts and shares take in part of that weight.", "The empty d shell of Ca is projected on for the shares, and not for the counts.", "The d shell of Ca is wide enough to take in part of the neighbours' states, so its weight at the Fermi level can be too high."], "values": {"filled_shells": {"Rh 4d": {"electrons_per_atom": 8.4, "centre_eV": -2.8, "lower_mark_eV": -4.8, "upper_mark_eV": -1.2}, "Ga 4s": {"electrons_per_atom": 1.1, "centre_eV": -6.53, "lower_mark_eV": -9.8, "upper_mark_eV": -2.3}, "Ga 4p": {"electrons_per_atom": 2.1, "centre_eV": -3.57, "lower_mark_eV": -8.2, "upper_mark_eV": -0.6}}, "states_at_the_fermi_level_per_eV_per_atom": 0.37, "mean_states_per_eV_per_atom_in_ranges_from_the_fermi_level": {"−1.5 to 0 eV": 0.48, "−0.3 to 0 eV": 0.41, "0 to 0.3 eV": 0.34, "0 to 1.5 eV": 0.31}, "shares_at_the_fermi_level_percent": {"Ga 4p": 49, "Rh 4d": 31, "Ca 3d": 8, "Ga 4s": 7, "the rest": 5}, "states_at_the_fermi_level_per_eV_per_atom_of_its_element": {"Ca 3d": 0.23, "Rh 4d": 0.47, "Ga 4s": 0.04, "Ga 4p": 0.29}}, "structure": {"cell": {"a": 3.869, "b": 7.141, "c": 10.226}, "sites": [["Ca", "2a", 0, 0, 0], ["Rh", "4j", 0.5, 0, 0.2649], ["Ga", "2d", 0.5, 0, 0.5], ["Ga", "8l", 0, 0.2001, 0.3553]], "relaxed_in": "r²SCAN", "starting_structure": "a calculated one from the Alexandria database"}, "ground_state": {"method": "r²SCAN", "program": "our DFT code", "energy_above_hull_meV_per_atom": 80, "magnetic_order": "none"}, "notes_on_the_results": {"notes": ["Within 1.5 eV of the Fermi level the density of states, per eV and atom and averaged over about 0.1 eV, is highest (0.58) at −1.15 eV. Within 1.5 eV of the Fermi level it is lowest (0.27) at +1.15 eV."]}, "run_times": {"this_property": ["Our DFT code, r²SCAN single point with density of states, 2 runs (8 atoms, 10×10×10 k-mesh, 19×19×19 k-mesh for the density of states): 46 to 57 s each on 16 vCPUs (AMD EPYC).", "Of these, the runs added for the analysis of the shells (methods run: r²SCAN) used 12 vCPU-minutes.", "Of these, the runs added for the analysis of the Fermi level (methods run: r²SCAN) used 15 vCPU-minutes.", "A calculation may also rest on runs that weren't added for it."]}}